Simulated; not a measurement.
{"formula": "RbSr2Nb3O10", "space_group": "P4/mmm", "property": "lattice thermal conductivity", "of": {"temperature_K": 300}, "method": {"name": "harmonic phonons by finite displacements in r²SCAN", "program": "Our DFT code for the forces and phonopy 4.13 for the interpolation, with our own scripts for the force constants and sums", "known_error": "In our tests of r²SCAN, 11 of 136 crystals with a measured structure had an imaginary mode, and in 7 crystals whose lowest mode was at 20i to 73i cm⁻¹, VASP's lay within 9 cm⁻¹ of it."}, "notes": ["The remaining notes are on the crystal's structure and ground state.", "The gap in r²SCAN is typically 20 to 30% too narrow, by our tests."], "caution": "Some of these results are doubtful; see the notes after them.", "values": {"conductivity_W_per_m_K": null}, "structure": {"cell": {"a": 3.933, "c": 15.24}, "sites": [["Rb", "1a", 0, 0, 0], ["Sr", "2g", 0, 0, 0.3543], ["Nb", "1d", 0.5, 0.5, 0.5], ["Nb", "2h", 0.5, 0.5, 0.2135], ["O", "2e", 0, 0.5, 0.5], ["O", "2h", 0.5, 0.5, 0.098], ["O", "2h", 0.5, 0.5, 0.372], ["O", "4i", 0, 0.5, 0.2407]], "relaxed_in": "r²SCAN", "starting_structure": "a measured one from the Crystallography Open Database"}, "ground_state": {"method": "r²SCAN", "program": "our DFT code", "energy_above_hull_meV_per_atom": 0, "magnetic_order": "none"}, "notes_on_the_results": {"notes": ["No conductivity was calculated, since the Boltzmann equation needs every phonon to be real.", "There are imaginary modes at 8 of the 8 wavevectors that were calculated. The lowest calculated mode is 178i cm⁻¹ at M. It has 100% of its kinetic energy on O, and moves the atoms mostly perpendicular to c. O moves furthest. So the crystal would distort at 0 K, unless zero-point motion prevents it. Heat can make such a structure stable, which harmonic phonons can't show."]}, "run_times": {"this_property": ["Our DFT code, r²SCAN single point (16 atoms, 128 k-points): 16 s on 4 vCPUs (AMD EPYC).", "Our DFT code, r²SCAN single point, 66 runs: from 10 s (16 atoms, 128 k-points) to 59 s (64 atoms, 32 k-points) on 16 vCPUs (AMD EPYC), summing to 29 min.", "Our DFT code, r²SCAN DFPT permittivity and Born charges with their ground state (16 atoms, 64 k-points, further k-points of its own for the field's response): 56 s on 4 vCPUs (AMD EPYC).", "phonopy, phonon spectrum and thermal properties from given force constants (16 atoms): 2 s on 4 vCPUs (AMD EPYC).", "phonopy, phonon density of states from given force constants (16 atoms): 2 s on 4 vCPUs (AMD EPYC).", "Together these used 7.8 vCPU-hours."]}}